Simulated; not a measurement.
{"formula": "BaRuIn3", "space_group": "Pm-3m", "property": "Bader charges", "method": {"name": "r²SCAN, with Bader's analysis of the density", "program": "our DFT code", "known_error": "In our tests on over 100 crystals, our DFT code's and VASP's mean charges of an element differed by 0.01 e in the median, and by about 0.3 e at most, in perchlorates, where our DFT code's match a calculation with all the electrons."}, "notes": ["A Bader charge is not an oxidation state: in a salt it's usually smaller, and in an alloy it also counts how the atoms share the space.", "Our own script averages the atoms' charges, and gives any maximum of the density on a bond between two like atoms of a non-metal or metalloid to those atoms.", "Electrons between the atoms, as in an electride, count as an atom's unless the density has a maximum there."], "caution": "The crystal's structure or ground state is in some doubt; see the notes after the results.", "structure": {"cell": {"a": 5.186}, "sites": [["Ba", "1a", 0, 0, 0], ["Ru", "1b", 0.5, 0.5, 0.5], ["In", "3c", 0, 0.5, 0.5]], "relaxed_in": "r²SCAN", "starting_structure": "a calculated one from the Alexandria database"}, "values": {"mean_charges_e": {"Ba": 1.13, "Ru": -0.99, "In": -0.05}, "mean_basin_volumes_Å3": {"Ba": 30.1, "Ru": 23.1, "In": 28.7}}, "ground_state": {"method": "r²SCAN", "program": "our DFT code", "energy_above_hull_meV_per_atom": 63, "magnetic_order": "ferromagnetic"}, "notes_on_the_results": {"notes": ["The remaining notes are on the crystal's structure and ground state.", "DFT often gives a metal weak moments that the real one lacks, so this one's may not be real."]}, "run_times": {"this_property": ["Our DFT code, r²SCAN single point with Bader charges (5 atoms, 686 k-points, spin-polarised): 44 s on 4 vCPUs (AMD EPYC)."]}}